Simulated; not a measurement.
{"formula": "HfTiS4", "space_group": "P2/m", "property": "electric field gradients and quadrupole couplings", "method": {"name": "r²SCAN+rVV10", "program": "dft", "known_error": "In our tests on 74 crystals, 83 quadrupole couplings of various elements lay typically 10% from the measured ones, and within 25% four times in five, though small ones can be far off."}, "notes": ["The gradients are for atoms at rest. Vzz is the tensor's principal value of largest size. A coupling is the size of eQVzz/h, for the isotope's tabulated quadrupole moment Q (Stone, IAEA, INDC(NDS)-0833, 2021). A site's number counts its element's sites in the structure's order.", "Spin–orbit coupling is left out, which can move the gradients at and beside Hf. In our tests it moved some heavy elements' by next to nothing, and Bi's in Bi₂Se₃ by over half."], "caution": "Some of these results are doubtful; see the notes after them.", "structure": {"cell": {"a": 6.107, "b": 3.527, "c": 5.803, "beta": 90.07}, "sites": [["Hf", "1a", 0, 0, 0], ["Ti", "1e", 0.5, 0.5, 0], ["S", "2m", 0.344, 0, 0.2415], ["S", "2n", 0.1769, 0.5, 0.7517]], "relaxed_in": "r²SCAN+rVV10", "starting_structure": "a calculated one from the Alexandria database"}, "values": {"sites": {"Hf": {"Vzz_1e21_V_per_m2": -4.05, "asymmetry": 0.09, "isotope": "177Hf", "quadrupole_coupling_size_MHz": 330, "highest_NQR_line_MHz": 70.7}, "Ti": {"Vzz_1e21_V_per_m2": -1.28, "asymmetry": 0.07, "Vzz_axis": "at 41° to its shortest bond (to S)", "isotope": "49Ti", "quadrupole_coupling_size_MHz": 7.62, "highest_NQR_line_MHz": 1.63}, "S1": {"Vzz_1e21_V_per_m2": -1.87, "asymmetry": 0.84, "isotope": "33S", "quadrupole_coupling_size_MHz": 3.14, "highest_NQR_line_MHz": 1.75}, "S2": {"Vzz_1e21_V_per_m2": 1.85, "asymmetry": 0.26, "isotope": "33S", "quadrupole_coupling_size_MHz": 3.11, "highest_NQR_line_MHz": 1.57}}}, "ground_state": {"method": "r²SCAN+rVV10", "program": "dft", "energy_above_hull_meV_per_atom": 18, "magnetic_order": "none"}, "notes_on_the_results": {"notes": ["Where the asymmetry is near 1, Vzz's sign and axis say little.", "The remaining notes are on the crystal's structure and ground state.", "At its size, the gap in r²SCAN+rVV10 is typically 20 to 40% too narrow, by our tests, and can be under half the real one."]}, "run_times": {"this_property": ["r²SCAN+rVV10 single point with electric field gradients (6 atoms, 288 k-points): 18 s on 4 vCPUs (AMD EPYC)."]}}